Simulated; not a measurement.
{"formula": "NiCu5", "space_group": "C2/m", "property": "plasma frequency and Fermi velocity", "method": {"name": "r²SCAN", "program": "The DFT code and BoltzTraP2 26.3.1", "known_error": "In our tests on 28 metals, its plasma frequencies missed the measured ones by 13% in the median and were mostly too high, most of all in the magnets Fe and FeSn, at 1.7 and 2.6 times the measured."}, "notes": ["BoltzTraP2 interpolated the bands from 904 irreducible k-points. The sums over the Fermi surface are at 300 K, without spin–orbit coupling. The plasma frequency is Drude's, unscreened. All electrons are taken to have one mean free path λ, which isn't calculated. Correlations that make electrons heavier are left out."], "structure": {"cell": {"a": 4.343, "b": 7.549, "c": 4.348, "beta": 109.14}, "sites": [["Ni", "2a", 0, 0, 0], ["Cu", "2d", 0, 0.5, 0.5], ["Cu", "4g", 0, 0.3331, 0], ["Cu", "4h", 0, 0.1653, 0.5]], "relaxed_in": "r²SCAN", "starting_structure": "a calculated one from the Alexandria database"}, "values": {"plasma_frequency_eV": 6.75, "rms_fermi_velocity_1e5_m_per_s": 7.01, "resistivity_times_mean_free_path_1e-16_ohm_m2": 7.77, "lowest_plasma_frequency_eV": 6.66, "highest_plasma_frequency_eV": 6.79, "resistivity_times_mean_free_path_along_best_axis_1e-16_ohm_m2": 7.63, "resistivity_times_mean_free_path_along_worst_axis_1e-16_ohm_m2": 7.9}, "ground_state": {"method": "r²SCAN", "program": "dft", "energy_above_hull_meV_per_atom": 17, "magnetic_order": "none"}, "notes_on_the_results": {"notes": ["The plasma frequency is 6.66 eV at 3° from c and 6.79 across that direction, with a root mean square of 6.75. On their own k-mesh, these sums have 0.40 states per eV and atom at the Fermi level.", "The resistivity times λ is 7.63 × 10⁻¹⁶ Ω m² at 15° from [101], 7.79 along b and 7.90 at 15° from [10−1], with a harmonic mean of 7.77."]}, "run_times": {"this_property": ["r²SCAN single point with band energies, 2 runs (6 atoms, 9×9×9 k-mesh): 19 s (bands at 286 k-points) and 27 s (bands at 320 k-points) on 4 vCPUs (AMD EPYC).", "r²SCAN single point with band energies (6 atoms, 9×9×9 k-mesh, bands at 904 k-points): 15 s on 16 vCPUs (AMD EPYC).", "BoltzTraP2, band interpolation and Boltzmann transport, 2 runs (6 atoms, 4 bands): 13 s (904 irreducible k-points) and 14 s (286 irreducible k-points) on 4 vCPUs (AMD EPYC).", "Together these used 8.9 vCPU-minutes."]}}